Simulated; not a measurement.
{"formula": "Sr2Pt4AgIn3", "space_group": "P-4m2", "property": "relaxed structure and formation energy", "method": {"name": "r²SCAN", "program": "our DFT code", "known_error": "On alloys and other crystals with few anions or none in our tests, it missed measured formation enthalpies by 0.05 eV per atom and volumes by 1.5% on average. Its competing phases and elements may have used any of our builds. Put on one zero, their energies agreed within 0.13 meV per atom in nine of ten, but about one magnetic run in fifty ended in another state."}, "notes": ["The values with spin–orbit coupling rest on a further run, with no atom moved. All the others leave it out. In our tests on six compounds, our DFT code and VASP differed by 0.01 eV per atom on average in the coupling's effect on the formation energy.", "The hull is built from a list of measured and predicted phases of these elements, in the same method. Most of those were relaxed by a learned potential and then loosely by DFT, which in a few left the potential's cell as it was.", "In our tests the cohesive energies of 22 transition metals missed by 0.4 eV per atom on average, and a compound carries its elements' errors in proportion.", "The states at the Fermi level are averaged over about 0.1 eV.", "A label such as Pt1 counts that element's sites, in the structure's order.", "The formation energy is relative to fcc Sr (ferromagnetic in r²SCAN, unlike the real metal; the moments lower that metal by about 8 meV per Sr atom), fcc Pt, fcc Ag and tetragonal In.", "Our list of phases has no other structure of this formula, so none was compared."], "values": {"formation_energy_eV_per_atom": -0.695, "energy_above_hull_meV_per_atom": 57, "cohesive_energy_eV_per_atom": 4.33, "band_gap_eV": 0.0, "states_at_fermi_level_per_eV_per_atom": 0.39, "unenhanced_sommerfeld_coefficient_mJ_per_K2_per_mol_of_atoms": 0.92, "density_g_per_cm3": 10.44, "volume_Å3_per_atom": 22.39, "magnetic_order": "none", "formation_energy_with_spin_orbit_eV_per_atom": -0.662, "band_gap_with_spin_orbit_eV": 0.0, "states_at_fermi_level_with_spin_orbit_per_eV_per_atom": 0.41, "dimensions_of_bonding": 3, "is_polar": false, "nearest_neighbours_Å": {"Pt–In": 2.66, "Pt–Ag": 2.78, "Sr–Pt": 3.26}, "neighbours": {"Sr": "8 Pt (4 at 3.26 and 4 at 3.80 Å), 6 In (4 at 3.42 and 2 at 3.59 Å) and 2 Ag at 3.59 Å", "Pt1 and Pt2": "4 In at 2.68 Å, 4 Pt at 3.06 Å and 4 Sr at 3.80 Å", "Pt3": "3 In (1 at 2.66 and 2 at 2.78 Å), 2 Ag at 2.78 Å and 4 Sr at 3.26 Å", "Ag": "4 Pt at 2.78 Å, 4 In at 3.06 Å and 4 Sr at 3.59 Å [distorted cuboctahedron]", "In1": "4 Pt at 2.78 Å, 4 Ag at 3.06 Å and 4 Sr at 3.59 Å [distorted cuboctahedron]", "In2": "5 Pt (1 at 2.66 and 4 at 2.68 Å) and 4 Sr at 3.42 Å"}, "lowest_mixture_of_other_formulas": [{"formula": "SrPt2In2", "space_group": "P2_1/m", "share_of_atoms": 0.75, "formation_energy_eV_per_atom": -0.813, "structure_is_from": "Alexandria"}, {"formula": "SrPt2", "space_group": "Fd-3m", "share_of_atoms": 0.15, "formation_energy_eV_per_atom": -0.946, "structure_is_from": "the Materials Project"}, {"formula": "Ag", "share_of_atoms": 0.1}], "energy_above_that_mixture_meV_per_atom": 57}, "structure": {"cell": {"a": 4.322, "c": 11.99}, "sites": [["Sr", "2g", 0, 0.5, 0.2608], ["Pt", "1a", 0, 0, 0], ["Pt", "1b", 0.5, 0.5, 0], ["Pt", "2g", 0, 0.5, 0.6457], ["Ag", "1c", 0.5, 0.5, 0.5], ["In", "1d", 0, 0, 0.5], ["In", "2g", 0, 0.5, 0.8676]], "relaxed_in": "r²SCAN", "before_relaxation": {"source": "a calculated one from the Alexandria database", "space_group": "P-4m2", "cell": {"a": 4.348, "c": 12.125}, "sites": [["Sr", "2g", 0, 0.5, 0.2626], ["Pt", "1a", 0, 0, 0], ["Pt", "1b", 0.5, 0.5, 0], ["Pt", "2g", 0, 0.5, 0.6464], ["Ag", "1c", 0.5, 0.5, 0.5], ["In", "1d", 0, 0, 0.5], ["In", "2g", 0, 0.5, 0.8672]]}}, "notes_on_the_results": {"notes": ["DFT reaches this structure both by itself and after a learned potential has taken the relaxation's first steps. No distortion of lower symmetry was looked for, except any that an order of spins or orbitals brings, so the crystal may be unstable against one.", "No lower state came from starting with parallel spins."]}, "run_times": {"relaxation_and_ground_state": ["The learned potential PET-MAD, first guess at the structure, which DFT may not use (10 atoms): 16 s on 4 vCPUs (AMD EPYC).", "Our DFT code, r²SCAN single point, 6 runs (10 atoms): from 14 s (128 k-points, spin-polarised, light settings) to 39 s (384 k-points) on 4 vCPUs (Intel Xeon), summing to 2.5 min.", "Our DFT code, r²SCAN relaxation, 2 runs (10 atoms): 9 s (196 k-points, 4 steps) and 37 s (192 k-points, 8 steps) on 16 vCPUs.", "Our DFT code, r²SCAN relaxation (10 atoms, 72 k-points, 4 steps): 27 s on 4 vCPUs (Intel Xeon).", "Our DFT code, r²SCAN single point with band energies (10 atoms, 196 k-points, bands at 121 k-points): 14 s on 16 vCPUs (AMD EPYC).", "Our DFT code, r²SCAN single point with density of states (10 atoms, 147 k-points, 1,176-point k-mesh for the density of states): 17 s on 16 vCPUs (Intel Xeon).", "Our DFT code, r²SCAN+SOC single point with density of states (10 atoms, 147 k-points, 1,176-point k-mesh for the density of states): 29 s on 16 vCPUs (AMD EPYC).", "Together these used 41 vCPU-minutes."]}}